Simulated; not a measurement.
{"formula": "DyIr2Si2", "space_group": "I4/mmm", "property": "plasma frequency and Fermi velocity", "method": {"name": "r²SCAN", "program": "Our DFT code and BoltzTraP2 26.3.1", "known_error": "In our tests on 28 metals, its plasma frequencies missed the measured ones by 13% in the median and were mostly too high, most of all in the magnets Fe and FeSn, at 1.7 and 2.6 times the measured."}, "notes": ["BoltzTraP2 interpolated the bands from 264 irreducible k-points. The sums over the Fermi surface are at 300 K, without spin–orbit coupling. The plasma frequency is Drude's, unscreened. All electrons are taken to have one mean free path λ, which isn't calculated. Correlations that make electrons heavier are left out.", "The remaining notes are on the crystal's structure and ground state.", "Dy is calculated as trivalent, with its 4f electrons held in the core, so their moment and levels are left out. Its PAW file is pslibrary's, regenerated with an added f projector that was set by agreement with VASP.", "The ground state's values with spin–orbit coupling are our DFT code's without it, plus the changes that VASP finds in r²SCAN, since our DFT code can't add it with our PAW files that hold 4f electrons in the core."], "caution": "The crystal's structure or ground state is in some doubt; see the notes after the results.", "values": {"plasma_frequency_eV": 4.51, "rms_fermi_velocity_1e5_m_per_s": 5.8, "resistivity_times_mean_free_path_1e-16_ohm_m2": 16.5, "lowest_plasma_frequency_eV": 3.9, "highest_plasma_frequency_eV": 5.53, "resistivity_times_mean_free_path_along_best_axis_1e-16_ohm_m2": 11.8, "resistivity_times_mean_free_path_along_worst_axis_1e-16_ohm_m2": 20.5}, "structure": {"cell": {"a": 4.058, "c": 9.911}, "sites": [["Dy", "2a", 0, 0, 0], ["Ir", "4d", 0, 0.5, 0.25], ["Si", "4e", 0, 0, 0.3781]], "relaxed_in": "r²SCAN", "starting_structure": "a calculated one from the Materials Project"}, "ground_state": {"method": "r²SCAN", "program": "our DFT code", "energy_above_hull_meV_per_atom": 0, "magnetic_order_without_4f_moments": "none"}, "notes_on_the_results": {"notes": ["The plasma frequency is 3.90 eV in the ab plane and 5.53 along c, with a root mean square of 4.51.", "The resistivity times λ is 20.5 × 10⁻¹⁶ Ω m² in the ab plane and 11.8 along c, with a harmonic mean of 16.5.", "The remaining notes are on the crystal's structure and ground state.", "Learned potentials relaxed some other structures of this formula and put them higher, and DFT didn't calculate them, so one may still be lower."]}, "run_times": {"this_property": ["Our DFT code, r²SCAN single point with band energies, 3 runs (5 atoms, 512 k-points): from 9 s (bands at 89 k-points) to 14 s (bands at 320 k-points) on 4 vCPUs (AMD EPYC), summing to 35 s.", "BoltzTraP2, band interpolation and Boltzmann transport, 2 runs (5 atoms, 3 bands): 8 s (89 irreducible k-points) and 8 s (264 irreducible k-points) on 4 vCPUs (AMD EPYC).", "Together these used 3.4 vCPU-minutes."]}}